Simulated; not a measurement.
{"formula": "LaZn3P3", "space_group": "P6_3/m", "property": "dielectric response", "method": {"name": "r²SCAN perturbation theory, at 0 K", "program": "dft", "known_error": "In our tests against measurements, in r²SCAN, electronic permittivities of main-group and closed-shell compounds were typically 4% too high (65 crystals), and static ones from 20 to 40 were 16% off (20, mostly measured at room temperature)."}, "notes": ["In our tests on crystals that have gaps under 1.5 eV and no Pb or Bi, the electronic permittivity was up to 40% off.", "The indices and the reflectance, at normal incidence, hold well below the gap and above the vibrations, and the polarisability is by Clausius and Mossotti's relation. A single permittivity is a mean over directions, and the single index and the reflectance follow from the mean electronic permittivity. The principal indices are listed lowest first, and the birefringence is their spread.", "Tensors have x along a and y in the plane of a and b, and a Born tensor is that of the atom at its site's listed position, with a row for each direction of the field.", "The listed frequencies are harmonic, at Γ and transverse, with each degenerate set given once, and a negative one is imaginary. Stability away from Γ wasn't calculated."], "caution": "Some of these results are doubtful; see the notes after them.", "values": {"static_permittivity": 20.3, "electronic_permittivity": 10.6, "ionic_permittivity": 9.7, "refractive_index": 3.26, "principal_refractive_indices": [3.197, 3.197, 3.392], "birefringence": 0.195, "reflectance_below_the_gap": 0.282, "electronic_polarisability_Å3_per_formula_unit": 28.7, "static_permittivity_tensor": [[19.7, 0, 0], [0, 19.7, 0], [0, 0, 21.7]], "electronic_permittivity_tensor": [[10.2, 0, 0], [0, 10.2, 0], [0, 0, 11.5]], "born_charges_e": [{"site": "La", "mean": 4.45, "tensor": [[3.98, 0.62, 0], [-0.62, 3.98, 0], [0, 0, 5.4]]}, {"site": "Zn", "mean": 1.65, "tensor": [[0.89, -0.46, 0], [-0.21, 2.24, 0], [0, 0, 1.82]]}, {"site": "P", "mean": -3.13, "tensor": [[-3.11, 0.7, 0], [0.87, -2.68, 0], [0, 0, -3.61]]}], "infrared_active_frequencies_cm-1": [74, 105, 135, 231, 314, 321], "permittivity_that_each_adds": [2.01, 1.97, 1.65, 1.44, 1.19, 1.44], "other_optical_frequencies_cm-1": [-6, 31, 42, 80, 92, 95, 95, 104, 111, 125, 163, 224, 250, 253, 319, 330, 335, 338, 339, 346], "highest_polar_longitudinal_frequency_cm-1": 379}, "structure": {"cell": {"a": 9.569, "c": 3.969}, "sites": [["La", "2c", "1/3", "2/3", 0.25], ["Zn", "6h", 0.3543, 0.0368, 0.25], ["P", "6h", 0.4152, 0.305, 0.25]], "relaxed_in": "r²SCAN", "starting_structure": "a calculated one from the Alexandria database"}, "ground_state": {"method": "r²SCAN", "program": "dft", "energy_above_hull_meV_per_atom": 33, "magnetic_order": "none"}, "notes_on_the_results": {"notes": ["The k-mesh may be coarse for the vibrations. It wasn't refined further, since a small error in their forces would change the static permittivity by under 4%.", "The least direct gap is only 1.19 eV in r²SCAN, whose gaps are usually too narrow, so the electronic permittivity and the figures that grow with it may be too large. In our tests r²SCAN's ε∞ was 7% above measurement in GaAs, but 29% in Cu₂O, whose band edge has d states.", "Of the 9.70 that the ions add to the mean permittivity, 2.01 comes from the vibration at 74 cm⁻¹ (kinetic energy 69% Zn and 26% La), 1.97 from that at 105 cm⁻¹ (67% La and 27% Zn) and 1.65 from that at 135 cm⁻¹ (41% Zn, 38% La and 21% P).", "The lowest optical vibration's kinetic energy is 99% Zn, and the highest one's 84% P and 15% Zn.", "The lowest frequency is too near zero to tell whether the crystal would distort, since for such a vibration a real one under 20 cm⁻¹ can't be told from an imaginary one.", "The structure's symmetry forbids piezoelectricity.", "The remaining notes are on the crystal's structure and ground state.", "The crystal lies 33 meV per atom above another structure of this formula, one built by analogy with a form of LaZn₃As₃, in space group Pnma.", "At its size, the gap in r²SCAN is typically 20 to 40% too narrow, by our tests, and can be under half the real one."]}, "run_times": {"this_property": ["r²SCAN DFPT Γ-point phonons, permittivity and Born charges with their ground state (14 atoms, 128 k-points, further k-points of its own for the field's response): 2.0 min on 16 vCPUs (Intel Xeon)."]}}